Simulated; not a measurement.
{"formula": "YGe", "space_group": "Cmcm", "property": "dilute substitutional solute", "of": {"solute": "Sb"}, "method": {"name": "r²SCAN supercell, relaxed in a fixed cell and corrected for its strain", "program": "dft", "known_error": "In pure non-magnetic metals, plain r²SCAN missed 22 measured heats of solution by 0.13 eV on average and up to 0.5, 32 changes of volume by 0.6 Å³ and up to 3.8, with transition metals' the worst, and 18 bindings with a vacancy by 0.07 eV and up to 0.2, and all three heats at saturation were 0.3 to 0.7 eV too high; no compound was checked."}, "notes": ["One atom of Sb took the place of one of Ge or Y in a supercell of 48 atoms that repeats every 10.7 Å, and the atoms were relaxed in the fixed cell. Each of two unlike sites was calculated."], "structure": {"cell": {"a": 4.286, "b": 10.729, "c": 3.955}, "sites": [["Y", "4c", 0, 0.1384, 0.25], ["Ge", "4c", 0, 0.4152, 0.25]], "relaxed_in": "r²SCAN", "starting_structure": "a calculated one from the Materials Project"}, "values": {"replaces": "Ge", "heat_of_solution_from_its_element_eV": -0.62, "chemical_potential_of_the_replaced_atom_for_that_heat_from_its_element_eV": -0.73, "heat_of_solution_at_saturation_eV": 0.96, "change_of_volume_Å3_per_solute_atom": 9.2}, "ground_state": {"method": "r²SCAN", "program": "dft", "energy_above_hull_meV_per_atom": 0, "magnetic_order": "none"}, "notes_on_the_results": {"notes": ["Its heat of solution on Ge is −0.62 eV, counted from rhombohedral Sb (space group R-3m), so dissolving it gives off heat. That is for the growth of the host that favours the solute most, with a chemical potential, counted from the element at 0 K, of −0.73 eV for Ge, in equilibrium with solid Y₄Ge₃ (structure by analogy). The heat would be 1.05 eV on Y, in the growth that favours each. So those differences needn't be site preferences. The Sb prefers the site of Ge to that of Y by 2.18 eV where the host is grown poorest in Ge, and the site of Ge to that of Y by 1.16 eV where it is poorest in Y. At saturation the heat on Ge is 0.96 eV, with chemical potentials, counted from the elements at 0 K, of −1.06 eV for Sb and −0.22 eV for Ge, in equilibrium with solid YSb from the Materials Project. The higher the heat at saturation, the less dissolves.", "With the Sb on Ge, relaxing moves the nearest atoms: 2 Ge by 0.14 Å outwards; 7 Y by between 0.01 Å inwards and 0.10 Å outwards. The Sb ends 0.09 Å off the site, and as nearest neighbours has 2 Ge at 2.89 Å and 7 Y at 2.98 to 3.27 Å. By the cell's stress and the host's bulk modulus, each atom of Sb would swell the crystal by 9.2 Å³, or 40% of a mean atom's volume. For the fixed cell's strain, 0.01 eV has been taken off its energy there. This state has no moments, and no run started with one on the solute.", "On Y the Sb would change the volume by +5.7 Å³, ends 0.74 Å off the site, and has 1 Ge at 2.65 Å.", "No site between the atoms was calculated. Each cell was relaxed again after the Sb had been pushed 0.3 Å off its place, so that no symmetry could hold it. That gained no more than 0.02 eV. A lower form may still have been missed. Zero-point motion and the entropy of vibrations are left out."]}, "run_times": {"this_property": ["Choice of a supercell: 3 s on 16 vCPUs (Intel Xeon).", "r²SCAN single point, 3 runs (4 atoms, 1,728 k-points): 14 to 15 s each on 4 vCPUs (AMD EPYC), summing to 44 s.", "r²SCAN single point, 2 runs (48 atoms, 144 k-points): 1.8 to 1.9 min each on 16 vCPUs (AMD EPYC).", "r²SCAN relaxation in a fixed cell, 6 runs (48 atoms, 16 k-points): from 33 s (4 steps) to 69 s (7 steps) on 16 vCPUs (AMD EPYC), summing to 4.8 min.", "Together these used 2.3 vCPU-hours.", "Its runs, timed or not, include those on the perfect crystal, but not any shared ones behind its elements' energies and its competing phases."]}}